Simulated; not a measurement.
{"formula": "C3H3N7O3", "space_group": "P-1", "property": "spin–orbit splittings at the band edges", "method": {"name": "r²SCAN with spin–orbit coupling", "program": "dft", "known_error": "In our tests on 11 semiconductors with no atom heavier than tellurium, r²SCAN's split-off energies were typically 5% under the measured ones (in Carrier and Wei, arXiv:cond-mat/0403409), while its gaps are usually too narrow, and its spin splittings have had only one test against measurement (Sakano et al., arXiv:1205.3005)."}, "notes": ["The bands, and so the gap, were made self-consistent with spin–orbit coupling, with no atom moved.", "The crystal has an inversion, which with time reversal keeps every level twofold, so no band's spins are split.", "Coordinates of k are in the reciprocal axes of the conventional cell.", "The remaining notes are on the crystal's structure and ground state.", "In a crystal of molecules, the gap in r²SCAN+rVV10 was typically 35 to 45% narrower than by G₀W₀ in our tests."], "values": {"r²SCAN_gap_without_the_coupling_eV": 3.28, "r²SCAN_gap_with_the_coupling_eV": 3.28, "valence_top_at": "zone-boundary point k = (0.5, 0, 0)", "conduction_bottom_at": "zone-boundary point k = (0, 0, 0.5)", "valence_spin_splitting_meV": 0, "valence_spin_splitting_coefficient_α_eV_Å": 0, "conduction_spin_splitting_meV": 0, "conduction_spin_splitting_coefficient_α_eV_Å": 0}, "structure": {"cell": {"a": 5.087, "b": 7.568, "c": 9.216, "alpha": 99.1, "beta": 96.38, "gamma": 105.51}, "sites": [["C", "2i", 0.0511, 0.2578, 0.1832], ["C", "2i", 0.1244, 0.8, 0.0422], ["C", "2i", 0.3284, 0.8491, 0.1806], ["H", "2i", 0.2448, 0.9057, 0.2756], ["H", "2i", 0.4559, 0.2631, 0.1289], ["H", "2i", 0.4798, 0.0526, 0.8325], ["O", "2i", 0.2493, 0.1342, 0.6337], ["O", "2i", 0.311, 0.4339, 0.6873], ["O", "2i", 0.3856, 0.6771, 0.204], ["N", "2i", 0.0894, 0.7225, 0.5972], ["N", "2i", 0.1103, 0.2875, 0.3361], ["N", "2i", 0.1377, 0.2099, 0.9546], ["N", "2i", 0.1898, 0.7706, 0.9027], ["N", "2i", 0.2481, 0.2472, 0.1001], ["N", "2i", 0.2478, 0.7276, 0.5207], ["N", "2i", 0.3699, 0.2919, 0.697]], "relaxed_in": "r²SCAN+rVV10", "starting_structure": "a measured one from the Crystallography Open Database"}, "ground_state": {"method": "r²SCAN+rVV10", "program": "dft", "energy_above_hull_meV_per_atom": 579, "magnetic_order": "none"}, "notes_on_the_results": {"notes": ["Without the coupling, neither edge is a threefold level that lies clear of the other bands, so no split-off energy is given."]}, "run_times": {"this_property": ["r²SCAN single point, 2 runs (32 atoms): 6 s (30 k-points) and 21 s (128 k-points) on 16 vCPUs (AMD EPYC).", "r²SCAN single point with band energies, 3 runs (32 atoms, 30 k-points): from 6 s (bands at 15 k-points) to 10 s (bands at 110 k-points) on 16 vCPUs (AMD EPYC), summing to 24 s.", "r²SCAN+SOC single point with band energies (32 atoms, 30 k-points, with a search for the band edges over many further k-points): 21 s on 16 vCPUs (AMD EPYC).", "Together these used 19 vCPU-minutes."]}}